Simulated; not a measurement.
{"formula": "SrZnTi2O6", "space_group": "C2/c", "property": "electric field gradients and quadrupole couplings", "method": {"name": "r²SCAN", "program": "dft", "known_error": "In our tests on 74 crystals, 83 quadrupole couplings of various elements lay typically 10% from the measured ones, and within 25% four times in five, though small ones can be far off."}, "notes": ["The gradients are for atoms at rest. Vzz is the tensor's principal value of largest size. A coupling is the size of eQVzz/h, for the isotope's tabulated quadrupole moment Q (Stone, IAEA, INDC(NDS)-0833, 2021). A site's number counts its element's sites in the structure's order.", "The remaining notes are on the crystal's structure and ground state.", "In a wide-gap oxide of Ti, V, Nb, Ta, Mo or W, the gap in r²SCAN is typically 0 to 15% below the measured edge of absorption, by our tests."], "structure": {"cell": {"a": 9.247, "b": 11.028, "c": 6.262, "beta": 114.74}, "sites": [["Sr", "4e", 0, 0.1061, 0.25], ["Zn", "4e", 0, 0.7973, 0.25], ["Ti", "8f", 0.146, 0.4212, 0.1734], ["O", "8f", 0.0958, 0.2713, 0.06], ["O", "8f", 0.1181, 0.4558, 0.4535], ["O", "8f", 0.1379, 0.0808, 0.6889]], "relaxed_in": "r²SCAN", "starting_structure": "a calculated one from the Alexandria database"}, "values": {"sites": {"Sr": {"Vzz_1e21_V_per_m2": 9.37, "asymmetry": 0.22, "isotope": "87Sr", "quadrupole_coupling_size_MHz": 69.1, "highest_NQR_line_MHz": 11.5}, "Zn": {"Vzz_1e21_V_per_m2": -5.08, "asymmetry": 0.44, "Vzz_axis": "at 25° to its shortest bond (to O)", "isotope": "67Zn", "quadrupole_coupling_size_MHz": 15.0, "highest_NQR_line_MHz": 4.34}, "Ti": {"Vzz_1e21_V_per_m2": -2.12, "asymmetry": 0.23, "isotope": "49Ti", "quadrupole_coupling_size_MHz": 12.7, "highest_NQR_line_MHz": 2.7}, "O1": {"Vzz_1e21_V_per_m2": 4.6, "asymmetry": 0.57, "isotope": "17O", "quadrupole_coupling_size_MHz": 2.85, "highest_NQR_line_MHz": 0.808}, "O2": {"Vzz_1e21_V_per_m2": 2.23, "asymmetry": 0.59, "isotope": "17O", "quadrupole_coupling_size_MHz": 1.38, "highest_NQR_line_MHz": 0.39}, "O3": {"Vzz_1e21_V_per_m2": 2.91, "asymmetry": 0.19, "isotope": "17O", "quadrupole_coupling_size_MHz": 1.8, "highest_NQR_line_MHz": 0.537}}}, "ground_state": {"method": "r²SCAN", "program": "dft", "energy_above_hull_meV_per_atom": 69, "magnetic_order": "none"}, "run_times": {"this_property": ["r²SCAN single point with electric field gradients (20 atoms, 144 k-points): 12 s on 16 vCPUs (AMD EPYC)."]}}